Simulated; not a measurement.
{"formula": "BaSrMo2O8", "space_group": "I-4m2", "property": "refractive index and optical absorption", "method": {"name": "r²SCAN by independent particles, moved to HSE06's gap, without excitons, local fields, phonons or spin–orbit coupling", "program": "dft", "known_error": "In our tests on 54 crystals with direct gaps over 1.2 eV, it missed the refractive index measured below the gap by 3% on average, while Abbe numbers were about a quarter too high, and absorption near the edge was often only half the measured."}, "notes": ["The onsets share the error of HSE06's gap. In our tests on 35 oxides of early transition metals to which it gave over 4 eV, HSE06's gap was always wider than the measured one, mostly an edge of absorption, by 1.0 eV on average.", "The remaining notes are on the crystal's structure and ground state.", "In a wide-gap oxide of Ti, V, Nb, Ta, Mo or W, the gap in r²SCAN is typically 0 to 15% below the measured edge of absorption, by our tests."], "values": {"refractive_index_at_long_wavelengths": 1.85, "electronic_permittivity": 3.44, "refractive_index_at_589_nm": 1.89, "refractive_index_at_589_nm_by_polarisation": {"across c": 1.86, "along c": 1.96}, "birefringence_at_long_wavelengths": 0.098, "birefringence_at_589_nm": 0.105, "abbe_number": 33, "onset_of_direct_absorption_at_1_per_μm_eV": 5.53, "onset_above_band_gap_eV": 0.12, "onset_of_direct_absorption_at_10_per_μm_eV": 5.89, "direct_absorption_at_589_nm_per_μm": 0, "efficiency_of_an_ideal_solar_cell_0.5_μm_thick_by_direct_absorption_percent": 0.0}, "structure": {"cell": {"a": 7.859, "c": 6.988}, "sites": [["Ba", "2a", 0, 0, 0], ["Sr", "2c", 0, 0.5, 0.25], ["Mo", "2b", 0, 0, 0.5], ["Mo", "2d", 0, 0.5, 0.75], ["O", "8i", 0.18, 0, 0.6526], ["O", "8i", 0.3255, 0, 0.0907]], "relaxed_in": "r²SCAN", "starting_structure": "a calculated one from the Alexandria database"}, "ground_state": {"method": "r²SCAN", "program": "dft", "energy_above_hull_meV_per_atom": 50, "magnetic_order": "none"}, "notes_on_the_results": {"notes": ["Every transition is moved up by 1.07 eV, which makes the least direct gap 5.45 eV, as in HSE06. The band gap in HSE06 is 5.41 eV, and without phonons nothing is absorbed between the two.", "The transition across r²SCAN's least direct gap, at Γ, is forbidden or nearly so: its Kane energy 2|p|²/m is under 0.01 eV. The first transition at that point whose mean Kane energy is 1 eV or more lies 0.09 eV higher.", "Some polarisation reaches 1 per μm at 5.52 eV, and at 5.69 eV all of them do, a spread of 0.17 eV. By axis, it is first reached at 5.52 eV across c and 5.69 eV along c.", "Up to 12 eV, the mean ε₂, smoothed, has peaks of 7.5 at 6.3 eV, 6.0 at 9.5 eV and 4.7 at 11.0 eV."]}, "run_times": {"this_property": ["HSE06 single point with band energies (12 atoms, 3×3×3 k-mesh, bands at 4 k-points): 18 s on 16 vCPUs (AMD EPYC).", "r²SCAN single point with independent-particle optics, 2 runs (12 atoms, 72 k-points): 17 s (1 k-point for the optics, 44 empty bands) and 2.8 min (64 empty bands) on 4 vCPUs (AMD EPYC).", "Together these used 17 vCPU-minutes."]}}